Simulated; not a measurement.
{"formula": "BeB2C2", "space_group": "Pmmn", "property": "dielectric response", "method": {"name": "r²SCAN perturbation theory, at 0 K", "program": "dft", "known_error": "In our tests against measurements, in r²SCAN, electronic permittivities of main-group and closed-shell compounds were typically 4% too high (65 crystals), and static ones under 20 were 4% off (85, mostly measured at room temperature)."}, "notes": ["In our tests on crystals that have gaps under 1.5 eV and no Pb or Bi, the electronic permittivity was up to 40% off.", "The indices and the reflectance, at normal incidence, hold well below the gap and above the vibrations, and the polarisability is by Clausius and Mossotti's relation. A single permittivity is a mean over directions, and the single index and the reflectance follow from the mean electronic permittivity. The principal indices are listed lowest first, and the birefringence is their spread.", "Tensors have x along a and y in the plane of a and b, and a Born tensor is that of the atom at its site's listed position, with a row for each direction of the field. An element's sites are numbered in the structure's order.", "The listed frequencies are harmonic, at Γ and transverse, with each degenerate set given once. Stability away from Γ wasn't calculated."], "caution": "Some of these results are doubtful; see the notes after them.", "structure": {"origin_choice": 2, "cell": {"a": 5.414, "b": 6.134, "c": 4.684}, "sites": [["Be", "4e", 0.25, 0.0465, 0.182], ["B", "2a", 0.25, 0.25, 0.5204], ["B", "2b", 0.25, 0.75, 0.5021], ["B", "4f", 0.5017, 0.25, 0.007], ["C", "2a", 0.25, 0.25, 0.8547], ["C", "2b", 0.25, 0.75, 0.1671], ["C", "4f", 0.0071, 0.25, 0.3384]], "relaxed_in": "r²SCAN", "starting_structure": "a calculated one from the Materials Project"}, "values": {"static_permittivity": 10.0, "electronic_permittivity": 8.17, "ionic_permittivity": 1.87, "refractive_index": 2.86, "principal_refractive_indices": [2.468, 3.027, 3.041], "birefringence": 0.574, "reflectance_below_the_gap": 0.232, "electronic_polarisability_Å3_per_formula_unit": 6.54, "static_permittivity_tensor": [[11.2, 0, 0], [0, 8.16, 0], [0, 0, 10.8]], "electronic_permittivity_tensor": [[9.25, 0, 0], [0, 6.09, 0], [0, 0, 9.16]], "born_charges_e": [{"site": "Be", "mean": 1.13, "tensor": [[0.79, 0, 0], [0, 2.09, 0.1], [0, 0.07, 0.51]]}, {"site": "B1", "mean": 1.16, "tensor": [[1.24, 0, 0], [0, -0.01, 0], [0, 0, 2.25]]}, {"site": "B2", "mean": 2.06, "tensor": [[2.66, 0, 0], [0, 0.84, 0], [0, 0, 2.67]]}, {"site": "B3", "mean": 1.19, "tensor": [[1.96, 0, -0.33], [0, 0.18, 0], [-0.62, 0, 1.42]]}, {"site": "C1", "mean": -1.71, "tensor": [[-2.18, 0, 0], [0, -0.98, 0], [0, 0, -1.99]]}, {"site": "C2", "mean": -2.31, "tensor": [[-2.23, 0, 0], [0, -2.29, 0], [0, 0, -2.42]]}, {"site": "C3", "mean": -1.91, "tensor": [[-2.49, 0, 0.26], [0, -1.05, 0], [0.35, 0, -2.19]]}], "infrared_active_frequencies_cm-1": [363, 423, 443, 448, 522, 524, 641, 662, 690, 702, 753, 782, 835, 848, 873, 1053, 1060, 1096, 1120, 1145, 1147, 1173, 1266, 1270], "permittivity_that_each_adds": [0.01, 0.16, 0.01, 0.1, 0.18, 0.02, 0.0, 0.07, 0.0, 0.0, 0.05, 0.0, 0.36, 0.0, 0.0, 0.0, 0.01, 0.02, 0.04, 0.07, 0.03, 0.01, 0.39, 0.32], "other_optical_frequencies_cm-1": [156, 158, 277, 350, 363, 375, 392, 431, 446, 446, 450, 460, 514, 622, 650, 673, 674, 694, 702, 725, 729, 846, 848, 884, 1049, 1059, 1083, 1123, 1147, 1156, 1171, 1269, 1271], "highest_polar_longitudinal_frequency_cm-1": 1349}, "ground_state": {"method": "r²SCAN", "program": "dft", "energy_above_hull_meV_per_atom": 12, "magnetic_order": "none"}, "notes_on_the_results": {"notes": ["The k-mesh may be coarse for the vibrations. It wasn't refined further, since a small error in their forces would change the static permittivity by under 4%.", "The least direct gap is only 0.97 eV in r²SCAN, whose gaps are usually too narrow, so the electronic permittivity and the figures that grow with it may be too large. In our tests r²SCAN's ε∞ was 7% above measurement in GaAs, but 29% in Cu₂O, whose band edge has d states.", "Of the 1.87 that the ions add to the mean permittivity, 0.39 comes from the vibration at 1266 cm⁻¹ (kinetic energy 53% B and 47% C), 0.36 from that at 835 cm⁻¹ (63% C, 25% B and 11% Be) and 0.32 from that at 1270 cm⁻¹ (53% B and 47% C). The lowest vibration that adds 0.1 or more is at 423 cm⁻¹ (69% Be, 20% B and 11% C), and adds 0.16. The polar vibrations' mean frequency, weighted by what each adds and taken over inverse squares, is 723 cm⁻¹.", "The lowest optical vibration's kinetic energy is 47% C and 45% B, and the highest one's 53% B and 47% C.", "The structure's symmetry forbids piezoelectricity.", "The remaining notes are on the crystal's structure and ground state.", "In r²SCAN, a gap as narrow as this crystal's is often half the real one, or less."]}, "run_times": {"this_property": ["r²SCAN DFPT Γ-point phonons, permittivity and Born charges with their ground state (20 atoms, 160 k-points, 560-point k-mesh for the density and further k-points of its own for the field's response): 75 s on 16 vCPUs (AMD EPYC)."]}}